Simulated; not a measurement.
{"formula": "KNaTlSb", "space_group": "F-43m", "property": "refractive index and optical absorption", "method": {"name": "r²SCAN+rVV10 by independent particles, moved to HSE06's gap, without excitons, local fields, phonons or spin–orbit coupling", "program": "dft", "known_error": "In our tests on 54 crystals with direct gaps over 1.2 eV, it missed the refractive index measured below the gap by 3% on average, while Abbe numbers were about a quarter too high, and absorption near the edge was often only half the measured."}, "notes": ["If p, d or f levels of Tl and Sb form a band edge, spin–orbit coupling mixes them, which can brighten a weak or forbidden transition, though not one that parity forbids.", "Coordinates of k are in the reciprocal axes of the conventional cell.", "The remaining notes are on the crystal's structure and ground state.", "With spin–orbit coupling a gap in r²SCAN+rVV10 is usually too narrow, so it needn't be nearer the real one than the gap without."], "caution": "Some of these results are doubtful; see the notes after them.", "values": {"refractive_index_at_long_wavelengths": 3.86, "electronic_permittivity": 14.9, "refractive_index_at_589_nm": 3.82, "abbe_number": null, "onset_of_direct_absorption_at_1_per_μm_eV": 1.34, "onset_above_band_gap_eV": 1.01, "onset_of_direct_absorption_at_10_per_μm_eV": 1.44, "direct_absorption_at_589_nm_per_μm": 57, "efficiency_of_an_ideal_solar_cell_0.5_μm_thick_by_direct_absorption_percent": 2.9}, "structure": {"cell": {"a": 7.866}, "sites": [["K", "4a", 0, 0, 0], ["Na", "4c", 0.25, 0.25, 0.25], ["Tl", "4d", 0.75, 0.75, 0.75], ["Sb", "4b", 0.5, 0.5, 0.5]], "relaxed_in": "r²SCAN+rVV10", "starting_structure": "a calculated one from the Alexandria database"}, "ground_state": {"method": "r²SCAN+rVV10", "program": "dft", "energy_above_hull_meV_per_atom": 75, "magnetic_order": "none"}, "notes_on_the_results": {"notes": ["Every transition is moved up by 0.13 eV, which makes the least direct gap 1.34 eV, as in HSE06. The band gap in HSE06 is 0.34 eV, and without phonons nothing is absorbed between the two.", "The transition across r²SCAN+rVV10's least direct gap, at a point near k = (0.36, 0.01, 0), is weak: its Kane energy 2|p|²/m is 0.68 eV, as a mean over polarisations. The first transition at that point whose mean Kane energy is 1 eV or more lies 0.69 eV higher. But absorption is strong just above that gap, so the transition across the least direct gap doesn't describe the edge.", "Up to 8 eV, the mean ε₂, smoothed by 0.1 eV, has peaks of 23 at 1.9 eV, 5.9 at 4.5 eV and 3.7 at 6.0 eV.", "Light of 589 nm lies above the direct gap, so the index there is the real part of a complex one, which we haven't tested and which can change fast with the wavelength. The index doesn't rise from 656 nm to 486, where it is 4.90 and 3.21, so it has no Abbe number.", "Sunlight (AM1.5G) offers 68.2 mA/cm² above the band gap of 0.34 eV, of which a film 500 nm thick on a mirror, with no reflection at its front, absorbs 34.8 by direct transitions. With only the radiative loss of a perfect absorber with that gap, a film's efficiency would be 2.9%. With so indirect a gap a real film also absorbs with a phonon's help, as silicon does, and could be far more efficient.", "Spin–orbit coupling, which is left out, narrows the least direct gap by 0.23 eV, and may move the onsets by as much. A solar cell's efficiency could be far from this one.", "The onsets share the error of HSE06's gap. In our tests on 27 semiconductors to which it gave under 1 eV, HSE06 missed the measured gap by 0.2 eV on average.", "The remaining notes are on the crystal's structure and ground state.", "In r²SCAN+rVV10, a gap as narrow as this crystal's is often half the real one, or less."]}, "run_times": {"this_property": ["HSE06 single point with band energies (4 atoms, 5×5×5 k-mesh, bands at 3 k-points): 11 s on 16 vCPUs (Intel Xeon).", "r²SCAN+rVV10 single point with independent-particle optics (4 atoms, 7×7×7 k-mesh, 45 bands, k·p interpolation between the k-points): 27 s on 4 vCPUs (Intel Xeon).", "r²SCAN+rVV10 single point with independent-particle optics (4 atoms, 7×7×7 k-mesh, 1 k-point for the optics, 8 empty bands): 13 s on 4 vCPUs (Intel Xeon).", "Together these used 5.6 vCPU-minutes."]}}